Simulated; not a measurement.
{"formula": "LaAu3Al2", "space_group": "Cmcm", "property": "optical response and colour of a metal", "method": {"name": "r²SCAN", "program": "dft", "known_error": "In our tests on 21 metals, its reflectance near 633 nm missed the measured one by 4 percentage points in the median, but by 19 to 28 in copper, TiN and AuAl₂, and in an earlier test by 38 in VN."}, "notes": ["The spectrum is that of independent particles, without local fields or spin–orbit coupling. The free electrons' damping isn't calculated, but taken as 0.1 eV. The transitions between bands are smeared by 0.1 eV, and their lifetimes, which would smooth peaks and dips, are left out.", "A reflectance is a flat surface's at normal incidence, and the colour is that of its mirror reflection in daylight. They and ε are means over polarisations. The film is free-standing and has that mean ε, and the sunlight is AM1.5G. The sphere is far smaller than the wavelength, and a value for a range is a mean over photon energy.", "r²SCAN puts the filled d bands of Au too high, so any transitions from them begin too low, in a true metal by some tenths of an eV. r²SCAN misplaces the f levels of La, so the transitions from or to them are unreliable.", "The lowest plasmon is taken as the first energy at which ε₁ rises through zero with an ε₂ under 2, or under 5 if that zero is sharp. The strongest peak of energy loss can lie far higher. Over 8 eV ε₁ often grazes zero, so the plasmon can be many eV wide, and another zero could have counted. Its energy hasn't been tested against measurement."], "caution": "The crystal's structure or ground state is in some doubt; see the notes after the results.", "structure": {"cell": {"a": 10.43, "b": 8.604, "c": 5.475}, "sites": [["La", "4c", 0, 0.1905, 0.25], ["Au", "4c", 0, 0.5642, 0.25], ["Au", "8g", 0.1839, 0.7945, 0.25], ["Al", "8e", 0.2927, 0, 0]], "relaxed_in": "r²SCAN", "starting_structure": "a calculated one from the Open Quantum Materials Database"}, "values": {"unscreened_plasma_energy_of_free_electrons_eV": 3.45, "least_unscreened_plasma_energy_over_polarisations_eV": 3.08, "polarisation_of_plasmon_and_onset": "along a", "lowest_plasmon_eV": 11.16, "interband_onset_eV": null, "reflectance_percent": {"450 nm": 50, "550 nm": 52, "633 nm": 52, "650 nm": 53}, "permittivity_at_633_nm": {"ε1": 0.54, "ε2": 19}, "interband_ε2": {"0.5 eV": 55, "0.75 eV": 36, "1 eV": 35, "1.25 eV": 30, "1.5 eV": 23, "2 eV": 19, "3 eV": 14, "5 eV": 6.2}, "colour_CIELAB": {"L*": 77, "a*": 0, "b*": 2, "C*": 2}, "sunlight_absorbed_by_an_opaque_piece_percent": 43, "daylight_through_a_10_nm_film_percent": 24, "width_of_hyperbolic_range_eV": 0.0, "absorption_of_a_small_sphere_in_water_um2_per_um3": {"400 to 700 nm": 15, "700 to 1350 nm": 5.5}, "mean_interband_ε2_from_800_to_2500_nm": 34}, "ground_state": {"method": "r²SCAN", "program": "dft", "energy_above_hull_meV_per_atom": 16, "magnetic_order": "none"}, "notes_on_the_results": {"notes": ["The free electrons' plasma energy is 3.45 eV (3.7 along a, 3.6 along b and 3.1 along c). The plasmon is given for light polarised along a, where the crystal conducts best. That polarisation's ε₁ first rises through zero at 0.94 eV, but with an ε₂ of 36 that is too damped to count as a plasmon. The lowest zero that is sharp, or has little loss, is the plasmon at 11.16 eV.", "For light polarised along a, the ε₂ of the transitions between bands is already over 1 at 0.3 eV, the lowest energy that is looked at, so no onset is given. A clear window, in which it stays under 1 just above the plasmon, is looked for only where the plasmon lies under 5 eV.", "At 633 nm, by axis, ε is −0.20 + 16i along a, 4.8 + 18i along b and −3.0 + 24i along c. Depending on the polarisation, it reflects 50% along a, 48% along b and 59% along c, a contrast of 11 points.", "The absorption of a small sphere of it in water has no strong, clear peak between 0.5 and 5 eV, but rises to 85 μm² per μm³ by 5 eV. The sphere's plasmon needs ε₁ near −3.5 and a small ε₂.", "From 0.54 eV to 3.24 eV, ε₁ is negative for one polarisation and positive for another. But to count as hyperbolic it has to be larger in size than ε₂ in both, and no such range is 0.05 eV wide. Within that stretch it comes nearest at 0.77 eV, where ε is −11 + 43i along a, −15 + 30i along b and 19 + 40i along c.", "The remaining notes are on the crystal's structure and ground state.", "The crystal lies 16 meV per atom above another structure of this formula, one built by analogy with a form of SrAu₃Al₂, in space group Pnma."]}, "run_times": {"this_property": ["r²SCAN single point with independent-particle optics (12 atoms, 250 k-points, 171 bands, k·p interpolation between the k-points): 3.0 min on 4 vCPUs (AMD EPYC)."]}}